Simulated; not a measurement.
{"series": "Core levels after adsorption of the compounds MF3 on Ir(111), with a quarter layer of O in fcc hollows (2×2)", "what_changes": "the central atom M", "about": "These values are gathered from the members' own records, and the series may have further members that aren't given here. A pair of members is compared in the methods that have both. The methods disagree on it if two put it in opposite orders, each by more than any stated margin, and it's otherwise too close to tell if one is within that margin. Signs are counted likewise. A percentage is null where the mean size is within the margin. Agreement between methods doesn't show that they're right.", "quantities": [{"quantity": "shift of the named atom's line from the free molecule's, in eV", "methods_and_checks": ["Plane-wave PAW DFT in VASP 6.6.1, as the difference of total energies with and without a core hole, corrected on a surface for the hole's periodic images. Each functional takes the same structure, which r²SCAN+rVV10 in our DFT code relaxed, mostly from a learned potential's proposal. Each element's binding energies are tied to one measured line, so the functionals' agreement on their size shows little, and it's their changes between members that test them. The runs have a frozen core, and on our test molecules r²SCAN's 2p shifts of Al, Si, P and S were on average 6 to 7% larger than all-electron PySCF's, by up to 0.6 eV, and some metals' were off by as large a share or more. A small shift whose initial- and final-state parts nearly cancel can be off by a larger one. A member with unlike atoms of an element gives the sort that its note names. Unless the quantity names an element, that atom can be of another element from one member to the next, as the one that binds comes first. Outside metals each face has its own zero, its vacuum level, so a change of binding energy between faces includes that of their potentials, and spectra wouldn't show it as it stands. Members can differ in their site and coverage, and their own records have the known errors."], "members": [{"member": "BF3", "note": "1s of B in BF3, bonded to 3 F, and to O of the surface; counted from free BF3's B bonded to 3 F; its own record has a doubt; its sort is unchecked against measurements", "r²SCAN": -4.8, "RPBE": -4.71, "PBEsol": -4.61}, {"member": "NF3", "note": "1s of N in NF3, bonded to 3 F, and to Ir of the surface; counted from free NF3's N bonded to 3 F; its sort is unchecked against measurements", "r²SCAN": -3.24, "RPBE": -3.48, "PBEsol": -3.3}, {"member": "ClF3", "note": "1s of F in ClF3, bonded to Ir of the surface; counted from free ClF3's F bonded to Cl (the one at 692.36 eV in r²SCAN, 1.71 Å from its heavy neighbour); its own record has a doubt; its sort is unchecked against measurements", "r²SCAN": -4.06, "RPBE": -4.14, "PBEsol": -3.93}], "agreement": {"margin": 0.1, "all methods": {"on_each_member's_sign": {"agree": 3, "disagree": 0}, "on_each_pair's_order": {"agree": 3, "disagree": 0}}, "RPBE against r²SCAN": {"on_each_member's_sign": {"agree": 3, "disagree": 0}, "on_each_pair's_order": {"agree": 3, "disagree": 0}, "mean_difference": -0.0767, "mean_absolute_difference_as_percent_of_the_mean_size": 3.4, "mean_absolute_difference_in_changes_between_members_as_percent_of_their_mean_size": 21.2}, "PBEsol against r²SCAN": {"on_each_member's_sign": {"agree": 3, "disagree": 0}, "on_each_pair's_order": {"agree": 3, "disagree": 0}, "mean_difference": 0.0867, "mean_absolute_difference_as_percent_of_the_mean_size": 3.1, "mean_absolute_difference_in_changes_between_members_as_percent_of_their_mean_size": 16.0}}}, {"quantity": "F 1s binding energy from the Fermi level, in eV", "methods_and_checks": ["Plane-wave PAW DFT in VASP 6.6.1, as the difference of total energies with and without a core hole, corrected on a surface for the hole's periodic images. Each functional takes the same structure, which r²SCAN+rVV10 in our DFT code relaxed, mostly from a learned potential's proposal. Each element's binding energies are tied to one measured line, so the functionals' agreement on their size shows little, and it's their changes between members that test them. The runs have a frozen core, and on our test molecules r²SCAN's 2p shifts of Al, Si, P and S were on average 6 to 7% larger than all-electron PySCF's, by up to 0.6 eV, and some metals' were off by as large a share or more. A small shift whose initial- and final-state parts nearly cancel can be off by a larger one. A member with unlike atoms of an element gives the sort that its note names. Unless the quantity names an element, that atom can be of another element from one member to the next, as the one that binds comes first. Outside metals each face has its own zero, its vacuum level, so a change of binding energy between faces includes that of their potentials, and spectra wouldn't show it as it stands. Members can differ in their site and coverage, and their own records have the known errors."], "members": [{"member": "BF3", "note": "1s of F in BF3, bonded to B, and to Ir of the surface; its own record has a doubt; its sort is unchecked against measurements", "r²SCAN": 684.33, "RPBE": 684.34, "PBEsol": 684.42}, {"member": "NF3", "note": "1s of F in NF3, bonded to N; its sort is unchecked against measurements", "r²SCAN": 685.88, "RPBE": 685.77, "PBEsol": 685.84}, {"member": "ClF3", "note": "1s of F in ClF3, bonded to Ir of the surface; its own record has a doubt; its sort is unchecked against measurements", "r²SCAN": 682.58, "RPBE": 682.64, "PBEsol": 682.77}], "agreement": {"margin": 0.1, "all methods": {"on_each_member's_sign": {"agree": 3, "disagree": 0}, "on_each_pair's_order": {"agree": 3, "disagree": 0}}, "RPBE against r²SCAN": {"on_each_member's_sign": {"agree": 3, "disagree": 0}, "on_each_pair's_order": {"agree": 3, "disagree": 0}, "mean_difference": -0.0133, "mean_absolute_difference_as_percent_of_the_mean_size": 0.0, "mean_absolute_difference_in_changes_between_members_as_percent_of_their_mean_size": 5.2}, "PBEsol against r²SCAN": {"on_each_member's_sign": {"agree": 3, "disagree": 0}, "on_each_pair's_order": {"agree": 3, "disagree": 0}, "mean_difference": 0.08, "mean_absolute_difference_as_percent_of_the_mean_size": 0.0, "mean_absolute_difference_in_changes_between_members_as_percent_of_their_mean_size": 7.0}}}, {"quantity": "shift from the substrate's own line, of a surface atom that the species has changed, in eV", "methods_and_checks": ["Plane-wave PAW DFT in VASP 6.6.1, as the difference of total energies with and without a core hole, corrected on a surface for the hole's periodic images. Each functional takes the same structure, which r²SCAN+rVV10 in our DFT code relaxed, mostly from a learned potential's proposal. Each element's binding energies are tied to one measured line, so the functionals' agreement on their size shows little, and it's their changes between members that test them. The runs have a frozen core, and on our test molecules r²SCAN's 2p shifts of Al, Si, P and S were on average 6 to 7% larger than all-electron PySCF's, by up to 0.6 eV, and some metals' were off by as large a share or more. A small shift whose initial- and final-state parts nearly cancel can be off by a larger one. A member with unlike atoms of an element gives the sort that its note names. Unless the quantity names an element, that atom can be of another element from one member to the next, as the one that binds comes first. Outside metals each face has its own zero, its vacuum level, so a change of binding energy between faces includes that of their potentials, and spectra wouldn't show it as it stands. Members can differ in their site and coverage, and their own records have the known errors."], "members": [{"member": "BF3", "note": "4f7/2 of surface Ir bonded to 9 Ir, and to F of the species; its own record has a doubt; its sort is unchecked against measurements", "r²SCAN": -0.3, "RPBE": -0.3, "PBEsol": -0.28}, {"member": "NF3", "note": "4f7/2 of surface Ir bonded to 9 Ir, and to N of the species; its sort is unchecked against measurements", "r²SCAN": -0.26, "RPBE": -0.26, "PBEsol": -0.24}, {"member": "ClF3", "note": "4f7/2 of surface Ir bonded to 9 Ir, and to F of the species; its own record has a doubt; its sort is unchecked against measurements", "r²SCAN": -0.21, "RPBE": -0.22, "PBEsol": -0.2}], "agreement": {"margin": 0.1, "all methods": {"on_each_member's_sign": {"agree": 3, "disagree": 0}, "on_each_pair's_order": {"agree": 0, "disagree": 0, "too_close_to_tell": 3}}, "RPBE against r²SCAN": {"on_each_member's_sign": {"agree": 3, "disagree": 0}, "on_each_pair's_order": {"agree": 0, "disagree": 0, "too_close_to_tell": 3}, "mean_difference": -0.00333, "mean_absolute_difference_as_percent_of_the_mean_size": 1.3, "mean_absolute_difference_in_changes_between_members_as_percent_of_their_mean_size": null}, "PBEsol against r²SCAN": {"on_each_member's_sign": {"agree": 3, "disagree": 0}, "on_each_pair's_order": {"agree": 0, "disagree": 0, "too_close_to_tell": 3}, "mean_difference": 0.0167, "mean_absolute_difference_as_percent_of_the_mean_size": 6.5, "mean_absolute_difference_in_changes_between_members_as_percent_of_their_mean_size": null}}}]}